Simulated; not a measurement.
{"formula": "Lu5Ga3", "space_group": "P6_3/mcm", "property": "plasma frequency and Fermi velocity", "method": {"name": "r²SCAN", "program": "The DFT code and BoltzTraP2 26.3.1", "known_error": "In our tests on 28 metals, its plasma frequencies missed the measured ones by 13% in the median and were mostly too high, most of all in the magnets Fe and FeSn, at 1.7 and 2.6 times the measured."}, "notes": ["BoltzTraP2 interpolated the bands from 2112 irreducible k-points. The sums over the Fermi surface are at 300 K, without spin–orbit coupling. The plasma frequency is Drude's, unscreened. All electrons are taken to have one mean free path λ, which isn't calculated. Correlations that make electrons heavier are left out.", "The remaining notes are on the crystal's structure and ground state.", "A real form can lie above another if it is made at high pressure or temperature. DFT can also misrank two forms, as r²SCAN puts rutile above anatase, and hcp Co above bcc."], "values": {"plasma_frequency_eV": 1.89, "rms_fermi_velocity_1e5_m_per_s": 1.66, "resistivity_times_mean_free_path_1e-16_ohm_m2": 26.8, "lowest_plasma_frequency_eV": 1.71, "highest_plasma_frequency_eV": 1.97, "resistivity_times_mean_free_path_along_best_axis_1e-16_ohm_m2": 26.4, "resistivity_times_mean_free_path_along_worst_axis_1e-16_ohm_m2": 27.8}, "structure": {"cell": {"a": 8.385, "c": 6.261}, "sites": [["Lu", "4d", "1/3", "2/3", 0], ["Lu", "6g", 0.2441, 0, 0.25], ["Ga", "6g", 0.6009, 0, 0.25]], "relaxed_in": "r²SCAN", "starting_structure": "a calculated one from the Materials Project"}, "ground_state": {"method": "r²SCAN", "program": "dft", "energy_above_hull_meV_per_atom": 22, "magnetic_order": "none"}, "notes_on_the_results": {"notes": ["The plasma frequency is 1.97 eV in the ab plane and 1.71 along c, with a root mean square of 1.89. On their own k-mesh, these sums have 1.18 states per eV and atom at the Fermi level.", "The resistivity times λ is 26.4 × 10⁻¹⁶ Ω m² in the ab plane and 27.8 along c, with a harmonic mean of 26.8.", "The remaining notes are on the crystal's structure and ground state.", "Another structure of this formula, one built by analogy with a form of Ho₅Ga₃, in space group P4/ncc, lies 15 meV per atom below the crystal."]}, "run_times": {"this_property": ["r²SCAN single point with band energies, 13 runs (16 atoms, 175 k-points): from 14 s (bands at 35 k-points) to 89 s (bands at 320 k-points) on 16 vCPUs (AMD EPYC), summing to 12 min.", "BoltzTraP2, band interpolation and Boltzmann transport, 6 runs (16 atoms, 11 bands): from 2 s (35 irreducible k-points) to 53 s (2,112 irreducible k-points) on 4 vCPUs (AMD EPYC), summing to 76 s.", "Together these used 3.2 vCPU-hours."]}}